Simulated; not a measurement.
{"series": "Ge on the Si site of Si in a stack of Si₀.₅Ge₀.₅ on Si(001), by its depth at interface 1, the (001) interface of Si₀.₅Ge₀.₅ under Si", "what_changes": "its depth, and with it the local bonds and strain, and the potential of any built-in field, which in a glass is an accident of this small cell", "about": "These values are gathered from the members' own records, and the series may have further members that aren't given here. A pair of members is compared in the methods that have both. The methods disagree on it if two put it in opposite orders, each by more than any stated margin, and it's otherwise too close to tell if one is within that margin. Signs are counted likewise. A percentage is null where the mean size is within the margin. Agreement between methods doesn't show that they're right.", "quantities": [{"quantity": "the formation energy of charge 0, in eV, with atoms exchanged with their elements", "methods_and_checks": ["Plane-wave PAW DFT, with waves that fade out about a cutoff of 510 eV and end at 561, the one k-point (¼, ¼, ¼) and 0.01 eV of Gaussian smearing. The meta-GGA r²SCAN and the screened hybrid HSE06 each relaxed all the atoms, at a fixed lattice. Each cell is a periodic stack of 200 to 350 atoms or so, and a charge's images are corrected for in a model of layered dielectrics. Each charge has the lowest form that a search found near that site with the charge kept at the defect. Where a level lies outside the stack's gap, one of its charges is only metastable, and may lie several eV over a form that gives its carrier to the bands. A layer's band edges are calculated apart, in the same functional on a k-mesh, and lined up by the potential at its inner atoms. They are the bulk material's, and lack a thin layer's confinement, though a monolayer's are those of the lone sheet. A crystal's have r²SCAN's shift from spin–orbit coupling, which nothing else has, and a glass's lie in the tails of its bands. Against 10 measured levels of dangling bonds at Si and SiC under SiO₂, HSE06 was 0.58 eV off on average (28% of the gap). That failed our check, as it did no better between like cases than predicting no change. On Si its +1/0 levels were on average 0.31 eV too low (28%), and its 0/−1 levels 0.13 eV too high (12%). On SiC those of a C adatom over a second-layer C, which may not be the measured centre, were 2.01 eV too high (62%). Against 46 measured levels of main-group defects in bulk crystals, placed in the middle of such stacks' channels, HSE06 gave a value for 43, and was 0.13 eV off on average (7% of the gap). That missed our marks, but beat predicting no change between like cases. Against 24 measured levels of transition metals placed likewise, HSE06 was 0.18 eV off on average (13% of the gap). That passed our check. Against 7 measured valence offsets of heterojunctions, HSE06 was 0.12 eV off on average (23% of their size). That missed our marks, but beat predicting no change between like cases. HSE06's isotropic hyperfine couplings were a median of 22% from 9 measured ones. That missed our marks, but beat predicting no change between like cases."], "members": [{"member": "0.7 Å into the Si from interface 1, the (001) interface of Si₀.₅Ge₀.₅ under Si (at Si123, which was bonded to three Si and one Ge)", "HSE06": 0.04, "HISS": 0.01, "r²SCAN": 0.03}, {"member": "2.0 Å into the Si from interface 1, the (001) interface of Si₀.₅Ge₀.₅ under Si (at Si134, which was bonded to four Si)", "HSE06": 0.03, "HISS": 0.01, "r²SCAN": 0.03}, {"member": "3.4 Å into the Si from interface 1, the (001) interface of Si₀.₅Ge₀.₅ under Si (at Si143, which was bonded to four Si)", "HSE06": 0.04, "HISS": 0.01, "r²SCAN": 0.03}, {"member": "7.5 Å into the Si from interface 1, the (001) interface of Si₀.₅Ge₀.₅ under Si (at Si178, which was bonded to four Si)", "HSE06": 0.04, "HISS": 0.01, "r²SCAN": 0.03}], "agreement": {"margin": 0.05, "all methods": {"on_each_member's_sign": {"agree": 0, "disagree": 0, "too_close_to_tell": 4}, "on_each_pair's_order": {"agree": 0, "disagree": 0, "too_close_to_tell": 6}}, "HISS against HSE06": {"on_each_member's_sign": {"agree": 0, "disagree": 0, "too_close_to_tell": 4}, "on_each_pair's_order": {"agree": 0, "disagree": 0, "too_close_to_tell": 6}, "mean_difference": -0.0275, "mean_absolute_difference_as_percent_of_the_mean_size": null, "mean_absolute_difference_in_changes_between_members_as_percent_of_their_mean_size": null}, "r²SCAN against HSE06": {"on_each_member's_sign": {"agree": 0, "disagree": 0, "too_close_to_tell": 4}, "on_each_pair's_order": {"agree": 0, "disagree": 0, "too_close_to_tell": 6}, "mean_difference": -0.0075, "mean_absolute_difference_as_percent_of_the_mean_size": null, "mean_absolute_difference_in_changes_between_members_as_percent_of_their_mean_size": null}}}]}